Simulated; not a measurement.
{"formula": "BaCu2F6", "space_group": "C2/m", "property": "a calculation that gave no result", "of": {"calculation": "magnetocrystalline anisotropy", "settings": {"functional": "r2SCAN", "self-consistent": false}}, "method": {"name": "magnetocrystalline anisotropy, for the crystal as relaxed in r²SCAN+U (U = 3 eV on Cu)", "program": "dft"}, "notes": ["The remaining notes are on the crystal's structure and ground state.", "In our tests on five chlorides and bromides, the gap in r²SCAN with a U was up to 1.5 eV too narrow. We have tested no fluoride, whose gap may be several eV too narrow.", "r²SCAN+U can choose the wrong magnetic order, or give one to a crystal that really has none.", "With a U, an order of the d orbitals can distort a crystal far more than it really does."], "structure": {"cell": {"a": 5.65, "b": 8.931, "c": 5.573, "beta": 93.96}, "sites": [["Ba", "2a", 0, 0, 0], ["Cu", "4h", 0, 0.3329, 0.5], ["F", "4i", 0.3821, 0, 0.3002], ["F", "8j", 0.1662, 0.1924, 0.7056]], "relaxed_in": "r²SCAN+U (U = 3 eV on Cu)", "starting_structure": "a calculated one from the Alexandria database"}, "ground_state": {"method": "r²SCAN+U", "program": "dft", "energy_above_hull_meV_per_atom": 38, "magnetic_order": "antiferromagnetic"}, "notes_on_the_results": {"notes": ["The anisotropy is not settled, since second variation couldn't be solved, and self-consistent runs alone aren't made for an order of so low a symmetry. The finest k-mesh has 32 points, with a smearing of 0.05 eV.", "The remaining notes are on the crystal's structure and ground state.", "The crystal's relaxation began in space group P-31m with 9 atoms in the primitive cell, and didn't keep that symmetry."]}, "run_times": {"this_calculation": ["r²SCAN single point with force-theorem magnetic anisotropy, stopped by an error (18 atoms, 32 k-points, spin-polarised): 30 s on 16 vCPUs (AMD EPYC).", "r²SCAN single point (18 atoms, 32 k-points, spin-polarised): 60 s on 4 vCPUs (AMD EPYC).", "pymatgen, Ewald sums of magnetic dipoles: 1 s on 4 vCPUs (Intel Xeon).", "Together these used 12 vCPU-minutes."]}}